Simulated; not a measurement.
{"formula": "C2H9BKN", "space_group": "P2_1/c", "property": "point defect", "of": {"defect": "P on N's site"}, "method": {"name": "r²SCAN+rVV10 supercell at one k-point, searched from several starting structures in PBEsol, corrected for its size, and set against HSE06's band edges", "program": "VASP 6.6.1, with our DFT code for the band edges and the permittivity, and pydefect 0.10.1 for the correction"}, "notes": ["Charges from +2 to −2 were calculated, in a supercell of 112 atoms whose images lie 10.7 Å apart. There, at one mean-value k-point, away from Γ, VASP relaxed 13 defect structures with PBEsol, and then, with r²SCAN+rVV10, the best at each charge that the defect held. A relaxation stops, often at its first step in the second functional, once it is predicted to gain under 4 meV more in the first or 8 meV in the second, and that gain is counted. One that runs out of steps may have up to 50 meV left. The size correction (after Kumagai and Oba) uses a static permittivity of 3.4 to 3.7 by axis.", "An electron that might trap itself beside it wasn't sought. Only the nearest neighbours are listed, so longer bonds may be left out.", "The remaining notes are on the crystal's structure and ground state.", "The gap in r²SCAN+rVV10 is typically 20 to 30% too narrow, by our tests."], "caution": "Some of these results are doubtful; see the notes after them.", "structure": {"cell": {"a": 10.645, "b": 5.347, "c": 9.373, "beta": 95.32}, "sites": [["K", "4e", 0.1387, 0.0264, 0.1841], ["B", "4e", 0.1524, 0.4984, 0.3454], ["C", "4e", 0.3493, 0.1884, 0.9624], ["C", "4e", 0.3632, 0.5868, 0.2664], ["N", "4e", 0.2856, 0.0976, 0.8294], ["H", "4e", 0.092, 0.1617, 0.905], ["H", "4e", 0.0971, 0.5396, 0.2257], ["H", "4e", 0.1509, 0.6958, 0.4172], ["H", "4e", 0.2925, 0.1671, 0.5081], ["H", "4e", 0.3201, 0.6427, 0.1606], ["H", "4e", 0.3679, 0.039, 0.0438], ["H", "4e", 0.377, 0.7578, 0.3333], ["H", "4e", 0.4413, 0.2296, 0.4459], ["H", "4e", 0.4572, 0.5125, 0.2519]], "relaxed_in": "r²SCAN+rVV10", "starting_structure": "a measured one from the Crystallography Open Database"}, "values": {"stable_charges": null, "transition_levels": null, "formation_energy_with_fermi_level_at_valence_band_top_eV": null, "formation_energy_with_fermi_level_in_mid_gap_eV": null}, "ground_state": {"method": "r²SCAN+rVV10", "program": "our DFT code", "energy_above_hull_meV_per_atom": 138, "magnetic_order": "none"}, "notes_on_the_results": {"notes": ["The band edges are HSE06's, by our DFT code, 5.0 eV apart. Aligned by the mean electrostatic potential, HSE06's valence-band top lies 0.60 eV below r²SCAN+rVV10's, and its conduction-band bottom 0.37 eV above r²SCAN+rVV10's, whose gap is 4.05 eV with the supercell's settings. Unless it is said below, a deep level stays put while those edges move, so its depth changes by that edge's shift.", "The defect's levels aren't settled, since at a charge of +2 the whole cell rearranged. Started from the same rearrangement, the perfect supercell gains nothing that matters in PBEsol, so the rearrangement is the defect's own, and reaches too far for this cell.", "The study goes on without counting those runs of the defect, so none of the numbers below is settled. That leaves no calculated state at a charge of +2, though one there may be stable. It may lie far lower, so any formation energy below may be far too high, and any charge beyond those that were calculated is a guess. The states that are counted give no level in the gap.", "At a charge of 0, it has 2 C at 1.83 Å and 1 B at 1.95 Å, where N had 2 C at 1.45 Å and 1 B at 1.53 Å, and lies 0.4 Å off the site.", "Formation energy, not settled: −0.25 eV with the Fermi level in mid-gap (−0.25 eV at the valence-band top and −0.25 eV at the conduction-band bottom), with chemical potentials, counted from the elements at 0 K, of −0.94 eV for P and −1.63 eV for N, in equilibrium with solid BN from the Materials Project, solid CH₄ from the Materials Project, solid KH from the Materials Project, solid KC₈ from the Materials Project, solid KBH₄ from the Materials Project and solid K₂PH (structure by analogy). By these energies the crystal can't form from H₂ and N₂ at 1000 K and 1 bar (−0.71 eV for H and −1.03 eV for N), so, of the growths that its competing phases allow, the one that needs the least of those gases is taken, whether or not it is the best. Where the energy is below zero, the defect would form until it had moved the Fermi level. These energies put the crystal 138 meV per atom above its competing phases of other formulas, so it is taken as level with them, which narrows the chemical potentials' range or fixes them.", "At a charge of +2 at least one starting structure didn't settle, or rearranged the whole cell, and is left out.", "These further numbers aren't settled. A state at a charge of +2 isn't counted, since the whole cell rearranged. If it is counted, then by r²SCAN+rVV10's own states, at +2, +1 and 0, the uncounted state at a charge of +2 misses being stable by 0.66 eV.", "The remaining notes are on the crystal's structure and ground state.", "Its volume ends 7% smaller than in the measured structure from which it began. The calculation leaves out thermal and zero-point expansion."], "on_the_method": {"known_error": "This sort of defect wasn't checked systematically, but donors' levels deeper than 0.1 eV were 0.4 eV from measured ones on average, and anion vacancies' 0.6 eV; formation energies were 0.5 eV off for Schottky and Frenkel pairs, nearly all in halides, and a like calculation of neutral oxygen vacancies was 0.8 eV off."}}, "run_times": {"this_property": ["Our DFT code, r²SCAN single point, 2 runs (56 atoms): 7 s (24 k-points) and 13 s (80 k-points) on 16 vCPUs (AMD EPYC).", "Our DFT code, r²SCAN single point with band energies, 2 runs (56 atoms, 24 k-points): 8 s (bands at 10 k-points) and 13 s (bands at 55 k-points) on 16 vCPUs (AMD EPYC).", "Our DFT code, HSE06 single point (56 atoms, 12 k-points): 68 s on 16 vCPUs (AMD EPYC).", "Our DFT code, r²SCAN single point with band energies (56 atoms, 48 k-points, bands at 4 k-points): 26 s on 16 vCPUs (Intel Xeon).", "Our DFT code, r²SCAN DFPT Γ-point phonons, permittivity and Born charges with their ground state (56 atoms, 24 k-points, further k-points of its own for the field's response): 1.8 min on 16 vCPUs (Intel Xeon).", "pydefect, finite-size charge corrections, 13 runs: 2 to 3 s each on 4 vCPUs, summing to 27 s.", "Its runs, timed or not, include those on the perfect crystal, and any on an element, but not those behind its hull of competing phases."]}}